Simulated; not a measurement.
{"formula": "SrCrF4", "space_group": "I4/mcm", "property": "surface energy and band edges", "of": {"face": "(1 0 0)", "termination": "2 F, with SrCr at 1.00 Å beneath it as cut"}, "method": {"name": "r²SCAN+U (U = 1 eV on Cr) on a slab, with HSE06 for the band edges that are marked so", "program": "dft", "known_error": "Magnets with a gap are untested, and on ten faces of other crystals ionisation energies were on average 0.8 eV too low in r²SCAN and 0.4 eV off in HSE06, and up to 1.7 and 1.1 too low. No slab in those tests had a U."}, "notes": ["The slab was started in the crystal's magnetic order, and no other was tried at the face.", "The moments are sizes, for each element's outermost atoms, however deep those lie. Each is within a sphere whose radius is about 0.4 of its atom's shortest bond, so a change in that bond at the face changes the value by that alone.", "The cut breaks 12.9 Sr–F (2.49 Å) bonds per nm², for the two new faces together.", "In the slab's middle, the orbitals that have a U started from the crystal's own filling. Near its faces they went on from a thinner slab's, which had started from that too. The free atoms were slightly shaken. The outer ions' other fillings weren't searched, and one may lie lower.", "The slab is bare and stoichiometric. A learned potential (PET-OMat) chose its cut and starting positions, from which r²SCAN+U relaxed it, with its middle held. A reconstruction may have been missed.", "The remaining notes are on the crystal's structure and ground state.", "In our tests on five chlorides and bromides, the gap in r²SCAN with a U was up to 1.5 eV too narrow. We have tested no fluoride, whose gap may be several eV too narrow.", "r²SCAN+U can choose the wrong magnetic order, or give one to a crystal that really has none."], "caution": "Some of these results are doubtful; see the notes after them.", "structure": {"cell": {"a": 5.688, "c": 10.876}, "sites": [["Sr", "4a", 0, 0, 0.25], ["Cr", "4d", 0, 0.5, 0], ["F", "16l", 0.176, 0.676, 0.126]], "relaxed_in": "r²SCAN+U (U = 1 eV on Cr)", "starting_structure": "a measured one from the Crystallography Open Database", "slab": {"atoms": 72, "thickness_A": 17.1, "surface_cell": {"a": 5.69, "b": 10.88, "gamma": 90.0}}}, "values": {"surface_energy_J_per_m2": 0.57, "ionisation_energy_eV": 5.49, "electron_affinity_eV": 2.28, "ionisation_energy_hse06_eV": 6.31, "electron_affinity_hse06_eV": 1.96, "gap_at_face_eV": 3.21, "tensile_surface_stress_averaged_over_directions_N_per_m": 0.2, "outer_atoms_move_out_from_slab_middle_A": {"F": -0.11}, "moment_within_spheres_of_topmost_atoms_μB": {"Cr": 2.97}, "their_moment_within_spheres_in_the_crystal_μB": {"Cr": 3.07}}, "ground_state": {"method": "r²SCAN+U", "program": "dft", "energy_above_hull_meV_per_atom": 0, "magnetic_order": "ferromagnetic", "kind_of_order_is_decided_in_this_method": false}, "notes_on_the_results": {"notes": ["In HSE06 the crystal and the slab may have their open shells in different states, so its band edges are less sure.", "The remaining notes are on the crystal's structure and ground state.", "Learned potentials relaxed some other structures of this formula and put them higher, and DFT didn't calculate them, so one may still be lower.", "The lowest calculated mixture of competing phases rests on the fitted energy of Cr, with which that metal's compounds are usually off by 0.1 eV for each of its atoms, and seldom by over 0.3. Alloys and other metal-rich compounds of Cr are left out in r²SCAN+U, and one of them might lower the mixture.", "The magnetic order is undecided, since the lowest states are too close to rank with confidence.", "The gap depends on the order: in r²SCAN+U and on the same k-points, another state, with opposed spins and no net moment, has a gap that is 0.18 eV wider."]}, "run_times": {"this_property": ["The learned potential PET-OMat, first guess at the structure, which DFT may not use (12 atoms): 9 s on 4 vCPUs (AMD EPYC).", "The learned potential PET-OMat, screening and relaxations of candidate slabs, 3 runs (at most 96 atoms): from 34 s (1 face) to 5.7 min (12 faces) on 16 vCPUs (AMD EPYC), summing to 7.8 min.", "r²SCAN+U relaxation in a fixed cell, 9 runs (spin-polarised): from 15 s (12 atoms, 60 k-points, 4 steps) to 2.0 min (72 atoms, 6 k-points, cell with vacuum, 6 steps) on 16 vCPUs (AMD EPYC), summing to 7.7 min.", "r²SCAN+U single point, 3 runs (12 atoms, spin-polarised): from 16 s (60 k-points) to 31 s (72 k-points) on 4 vCPUs (AMD EPYC), summing to 64 s.", "r²SCAN+U single point, 10 runs (spin-polarised, cell with vacuum): from 20 s (36 atoms, 6 k-points) to 89 s (72 atoms, 8 k-points) on 16 vCPUs (AMD EPYC), summing to 6.7 min.", "r²SCAN+U single point with band energies, 3 runs (spin-polarised, cell with vacuum): from 2.2 min (48 atoms, 12 k-points, bands at 29 k-points) to 4.0 min (72 atoms, 8 k-points, bands at 22 k-points) on 16 vCPUs (AMD EPYC), summing to 8.4 min.", "r²SCAN+U single point with band energies, 2 runs (12 atoms, bands at 1 k-point, spin-polarised): 10 s (32 k-points) and 12 s (75 k-points) on 4 vCPUs (AMD EPYC).", "HSE06 single point (12 atoms, 32 k-points, spin-polarised): 15 s on 16 vCPUs (AMD EPYC).", "HSE06 single point, 3 runs (spin-polarised, cell with vacuum): from 9.9 min (24 atoms, 9 k-points) to 42 min (48 atoms, 6 k-points) on 16 vCPUs (AMD EPYC), summing to 71 min.", "Together these used 27 vCPU-hours.", "These runs were for 3 cuts of its faces together."]}}